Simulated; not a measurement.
{"film": "amorphous In–Ga–Zn oxide (In:Ga:Zn = 3:1:1)", "defect": "an oxygen vacancy", "series": "Oxygen vacancies in amorphous In–Ga–Zn oxide (In:Ga:Zn = 3:1:1), from site to site", "method": "Plane-wave PAW DFT in our DFT code, at the one k-point (¼, ¼, ¼) and at the film's own fixed lattice. r²SCAN found the structures, with the middle of a smooth cutoff at 330 eV in the searches and then at 540 eV. HSE06, DD-PBE0 and HISS are single points at those structures, at 510 eV. DD-PBE0 has 1/ε∞ = 0.26 of exact exchange, by the film's calculated ε∞, and HISS is a double range-separated hybrid. An even number of electrons was relaxed without spin, and then tested for a lower magnetic state in r²SCAN, but in the hybrids only at saddles with a narrow gap. \"HSE06, relaxed\" is no single point, but has each structure converged again in HSE06. At each charge DFT relaxed starting structures about the site, and for a full shell that stayed there a learned potential proposed more. The lowest form at the site was taken, which needn't be the lowest in the cell. Where hops were searched, it then settled, step by step, into any lower minimum that it reaches with its electrons kept, either over less than 0.2 eV or, if that minimum is no hop away, by a way no higher than its lowest hop. Values are for the settled form unless they say otherwise. A vacancy lies at that O site of the perfect film which is left over when all O are matched to those by the least movement, so it can move while trapped electrons stay on some of the same metals. An ionised one often settles at another site, and its main level then includes that move. Annealing, which wasn't done, would let an ionised one find lower sites and the glass close up further about it, and so raise its levels. A formation energy has the Fermi level at the conduction edge, counts O from ½O₂ and H from ½H₂ at rest, and has Kumagai and Oba's correction for a charge's images. A level (q/q′) is the Fermi level at which those charges tie. Levels are counted from the same method's conduction edge in the perfect cell, with its atoms at rest, so a negative one is in the gap and a positive one in the band. That edge is at Γ, from a 2×2×2 mesh. Electrons that spread over more than a quarter of the atoms are the band's, and give no value. Atoms' shares and charges, lengths and harmonic wavenumbers are r²SCAN's. A free energy adds the ideal gas and three modes for each atom that comes or goes, and no other change in the film's vibrations or edges. To see whether the glass itself had relaxed, each full shell's form was undone, with any missing O put back in the best of up to 25 holes. A form one hop away wasn't, and may include such a gain. It's the end of one of the lowest few hops, and others may end lower. In, Ga and Zn count as bonded to O within 2.65, 2.35 and 2.5 Å, and to H within 2.45, 2.2 and 2.25. A bond to O is broken or made if it passes that by 0.15 Å on both sides. Coordinates are in Å from the O, the vacant site, the H or the middle of two H.", "film's_making": "The film is modelled by 8 cubic, periodic and stoichiometric cells of 168 atoms, with no surface and no hydrogen of their own. A learned potential cooled each from a melt, at 10 K/ps from 1,900 to 700 K, at no pressure. r²SCAN relaxed the cells to zero pressure, though a cube keeps a shear stress of about 1 GPa, and aged them: it put a vacancy (neutral, and +2) or a proton at each O, or a hydride beside each metal atom, relaxed, undid that and relaxed again, and kept any form that was over 0.04 eV lower with no O–O or metal–metal bond. A wider search can still find lower ones. A sputtered or ALD film isn't made so, and its structure may differ.", "known_errors": "At 34 sites r²SCAN's search was repeated with twice the effort and another seed. Of their 60 forms, 49 kept their energy within 0.05 eV. Seven came out lower, by up to 0.4 eV (about 30% of r²SCAN's gap), and four higher, by up to 0.75. Forms in five compositions were relaxed again in cells eight times as large, in r²SCAN at the lower cutoff and with no new search. Some bare vacancies then gave their electrons to the band, and fell by 0.4 to 1.5 eV (30% of r²SCAN's gap or more), so the small cell can hold forms that a film wouldn't. They were all three neutral ones whose filled level lay within 0.3 eV of the conduction edge, three of 13 from there to 0.7, and seven of nine at +1 within 0.6, but none of 13 deeper forms. With electrons kept at the defect, 39 levels moved by 0.05 eV (root mean square; 4% of that gap), and 81 formation energies by 0.06, but 20 others, in which more than five atoms move over 0.5 Å, by 0.18 (15%). At the same structures, 16 r²SCAN levels differed in VASP by 0.04 eV, and 40 formation energies by 0.07 (root mean squares; 3 and 5% of the gap). From each method's conduction edge, 29 levels lay on average 0.57 eV higher in r²SCAN than in the RPA with G₀W₀'s edge, and 0.40 higher in HSE06 (19 and 14% of G₀W₀'s gap). DD-PBE0's and HISS's differed from the RPA's by 2 and 5% of it (root mean squares), though their gaps are 17% wider. Where the ionised vacancy barely stays at its site, how far it settles depends on the search. ", "lab_check": "We found no measured thermodynamic level or formation energy of this defect in an amorphous film, so those and their trends with composition are unchecked. In crystalline ZnO, each method makes the vacancy deep, with no stable +1 charge, as is observed. Its filled level's depth there was 32% (1.0 eV) less than its absorption peak's energy in HSE06, which misses our bar of 0.8 eV, and 9 to 11% less in DD-PBE0 and HISS. With no bar set, 53 neutral vacancies' filled levels in amorphous InGaZnO₄ were compared with the mean optical depths of states in two sorts of transistor, which were put down to vacancies only by comparison with DFT. On average HSE06's were 17 and 31% too shallow, DD-PBE0's 36 and 13% too deep, and HISS's within 15%. HSE06's gap of amorphous InGaZnO₄ is 21% under measured ones, and DD-PBE0's and HISS's are 8 to 9% over.", "cell": {"atoms": "In42 Ga14 Zn14 O98", "side_Å": 13.07, "film's_density_g/cm³": 6.27}, "site": "cell 5, site 107 (In3Zn), an O that was chosen at random, apart from its cell's others", "that_O_in_the_perfect_film": {"its_metals_(and_how_many_O_each_has)": "Zn at 2.07 Å (4 O), In at 2.12 Å (6 O), In at 2.16 Å (6 O), In at 2.22 Å (5 O)", "Bader_charge_e": -1.29, "electron's_potential_energy_over_the_mean_at_O_eV": -0.2, "atoms_within_3.5_Å_xyz": "O 0.00 0.00 0.00; Zn 0.08 1.96 -0.66; In -0.96 0.03 1.89; In -1.46 -1.19 -1.06; In 1.83 -1.18 -0.41; O 0.62 -1.72 -2.06; O -2.70 -0.68 0.69; O 1.39 1.52 -2.11; O -1.45 2.07 1.60; Zn 2.25 1.21 1.59; O 0.96 0.43 2.87; O -1.44 0.25 -2.72; O 1.17 2.79 0.82; O 3.10 0.49 -0.01; O 1.94 -2.11 1.53; O -0.99 -3.17 -0.37; O -0.63 -2.14 2.69"}, "cell's_gap_eV": {"r²SCAN": 1.24, "HSE06": 2.33, "DD-PBE0": 3.11, "HISS": 3.23, "HSE06, relaxed": 2.39}, "calculated_static_permittivity_in_the_correction": 13.9, "charges": [{"charge": "+2", "starting_structures": "27, of which 5 went to another place or bonding", "film's_change": {"furthest_move": "In by 0.61 Å", "move_over_0.5_Å": "1 In and 2 Zn", "bonds_made": "1 In–O and 1 Zn–O"}, "atoms_within_3.5_Å_xyz": "In -1.06 0.04 1.97; In -1.61 -1.33 -1.12; O 0.47 -1.57 -1.85; Zn 0.14 2.52 -0.85; O -2.56 -0.63 0.63; In 2.09 -1.70 -0.54; O -1.41 2.04 1.45; Zn 2.25 1.14 1.43; O 0.87 0.50 2.73; O 1.32 1.62 -2.08; O 2.99 0.26 -0.13; O -1.48 0.27 -2.61; O 1.20 2.82 0.75; O 2.04 -2.07 1.57; O -1.01 -3.20 -0.34; In 0.53 -0.02 -3.41; O -0.61 -2.10 2.70", "formation_energy_eV": {"r²SCAN": 3.69, "HSE06": 3.91, "DD-PBE0": 4.64, "HISS": 5.08, "HSE06, relaxed": 3.95}, "of_which_the_images'_correction_in_r²SCAN_eV": 0.36, "a_lower_form_one_hop_away": {"hop": "the vacancy moves", "barrier_in_r²SCAN_eV": 0.57, "formation_energy_eV": {"r²SCAN": 2.5, "HSE06": 2.57, "DD-PBE0": 3.27, "HISS": 3.46, "HSE06, relaxed": 2.6}}}, {"charge": "+1", "starting_structures": "3", "trapped_electrons": {"of_the_highest_filled_level": "In with 5 O has 13% (and gains 0.25 e), In with 5 O has 9% (and gains 0.18 e)", "closest_of_those_metals": "In–In at 3.22 Å, against 3.23 in the perfect film"}, "film's_change": {"furthest_move": "In by 0.57 Å", "move_over_0.5_Å": "1 In and 2 Zn", "bonds_made": "1 In–O and 1 Zn–O"}, "trapped_electrons'_Kohn–Sham_level_eV": {"r²SCAN": -0.08, "HSE06": -0.38, "DD-PBE0": -1.04, "HISS": -0.69, "HSE06, relaxed": -0.56}, "formation_energy_eV": {"r²SCAN": 3.82, "HSE06": 3.92, "DD-PBE0": 4.32, "HISS": 4.84, "HSE06, relaxed": 3.94}, "of_which_the_images'_correction_in_r²SCAN_eV": 0.1}, {"charge": "0", "starting_structures": "39", "trapped_electrons": {"of_the_highest_filled_level": "In with 5 O has 16% (and gains 0.51 e), In with 5 O has 13% (and gains 0.41 e)", "closest_of_those_metals": "In–In at 2.93 Å, against 3.23 in the perfect film"}, "film's_change": {"furthest_move": "In by 0.52 Å", "move_over_0.5_Å": "1 In", "bonds_made": "1 In–O and 1 Zn–O"}, "atoms_within_3.5_Å_xyz": "In -0.92 -0.01 1.72; In -1.48 -1.14 -0.93; Zn 0.09 2.34 -0.81; O 0.55 -1.64 -1.99; In 2.02 -1.64 -0.52; Zn 2.24 1.13 1.44; O -1.46 2.06 1.54; O 1.31 1.60 -2.12; O 0.95 0.48 2.77; O -2.86 -0.59 0.70; O 3.00 0.30 -0.13; O -1.46 0.28 -2.70; O 1.17 2.80 0.76; O 2.04 -2.11 1.55; O -0.99 -3.20 -0.38", "trapped_electrons'_Kohn–Sham_level_eV": {"r²SCAN": -0.11, "HSE06": -0.48, "DD-PBE0": -1.15, "HISS": -0.77, "HSE06, relaxed": -0.77}, "formation_energy_eV": {"r²SCAN": 3.98, "HSE06": 3.86, "DD-PBE0": 3.92, "HISS": 4.45, "HSE06, relaxed": 3.83}, "a_lower_form_one_hop_away": {"hop": "the vacancy moves", "barrier_in_r²SCAN_eV": 1.73, "formation_energy_eV": {"r²SCAN": 3.0, "HSE06": 2.84, "DD-PBE0": 2.86, "HISS": 3.19, "HSE06, relaxed": 2.84}}}], "level_(+2/0)_from_the_conduction_edge_eV": {"r²SCAN": 0.14, "HSE06": -0.03, "DD-PBE0": -0.36, "HISS": -0.31, "HSE06, relaxed": -0.06}, "that_level_with_the_lower_forms_one_hop_away_eV": {"r²SCAN": 0.25, "HSE06": 0.13, "DD-PBE0": -0.21, "HISS": -0.13, "HSE06, relaxed": 0.12}, "stable_charge_at_the_conduction_edge,_before_any_hop": {"r²SCAN": "+2", "HSE06": "0", "DD-PBE0": "0", "HISS": "0", "HSE06, relaxed": "0"}, "those_methods_agree_on_it": false, "levels_with_every_charge_at_the_chosen_site_eV": {"(+2/+1)": {"r²SCAN": 0.13, "HSE06": 0.0, "DD-PBE0": -0.32, "HISS": -0.24, "HSE06, relaxed": -0.01}, "(+1/0)": {"r²SCAN": 0.16, "HSE06": -0.06, "DD-PBE0": -0.4, "HISS": -0.39, "HSE06, relaxed": -0.11}}, "correlation_energy_U_there,_the_second_electron's_level_less_the_first's_eV": {"r²SCAN": 0.03, "HSE06": -0.06, "DD-PBE0": -0.08, "HISS": -0.15, "HSE06, relaxed": -0.1}, "notes": ["At charge +1, in r²SCAN, HSE06 and relaxed HSE06, the highest filled level lies over the conduction edge or within 0.6 eV of it, so in a larger cell the band may take its electrons.", "At charge 0, in r²SCAN, the highest filled level lies over the conduction edge or within 0.3 eV of it, so in a larger cell the band may take its electrons.", "In HSE06 and relaxed HSE06, the other charge is the stable one after that hop."], "note_on_the_runs": "A run of rough relaxations has up to four, with the time of all and the steps of the longest.", "run_times": ["rough r²SCAN relaxations of a search, in our DFT code, 24 runs (167 to 168 atoms): 42 to 489 s each on 8 vCPUs (AMD EPYC).", "relaxations with a learned potential, and not DFT, 2 runs (167 atoms): 6 to 7 s each on one shared H100.", "r²SCAN relaxation and single point, in our DFT code, 4 runs (167 to 168 atoms): 233 to 447 s each on 8 vCPUs (AMD EPYC).", "single points in HSE06, DD-PBE0, HISS, with the search for lower states, in our DFT code, 4 runs (167 to 168 atoms): 39 to 132 s each on one H200.", "HSE06 relaxation and single point, in our DFT code, 4 runs (167 to 168 atoms): 20 to 56 s each on one H200.", "the molecule O₂ in each method, in our DFT code (2 atoms): 46 s on one H200.", "r²SCAN force constants by finite differences, in our DFT code (168 atoms): 237 s on 8 vCPUs (AMD EPYC).", "single points in r²SCAN, HSE06, DD-PBE0, HISS, with the search for lower states, in our DFT code (168 atoms): 120 s on one H200.", "single points in HSE06, with the search for lower states, in our DFT code (168 atoms): 38 s on one H200."]}